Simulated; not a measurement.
{"formula": "CsKHfO3", "space_group": "Cmcm", "property": "orbital make-up of the electronic states", "method": {"name": "r²SCAN, with Löwdin's projections of the states", "program": "our DFT code", "known_error": "In our tests on 61 crystals, our DFT code and VASP agreed within 0.05 eV on a centre and 1 point on a share nine times in ten, but another choice of orbitals often changes a share by 10 to 60% of itself, and typically moves a centre by 0.1 eV, or by 0.3 for an early metal's d and 0.7 for a metal's p."}, "notes": ["Our DFT code projects the states on free atoms' orbitals, made orthogonal by Löwdin's method, and our own script averages over energy, so counts and shares are approximate.", "A shell's centre is the mean energy of the middle 80% of its filled states, over all its element's atoms, and its marks are the means around their 10% and 90% points. Its count includes its share of the bonds, so a formally empty shell has one too.", "What a shell has below the lowest energy that is counted, as in the 2s bands of N, O and F, is left out, so its count can be short.", "Energies are from the valence-band top, and states are counted down to −12 eV, or −17 for Cs 5p and K 3p. A shell may have gaps between its marks, so its centre is a mean and needn't be a level. Weight in a distant band can pull a mark far out, and the centre too.", "The shares of the highest filled and the lowest empty state are means over any states that are degenerate with them. Those within 0.3 eV can differ, since a flatter band nearby can outweigh that state.", "The empty d shell of Cs isn't projected on, so the other atoms' shares take in part of that weight.", "These states are calculated without spin–orbit coupling, which would split Cs 5p and Hf 5d.", "The remaining notes are on the crystal's structure and ground state.", "The gap in r²SCAN is typically 20 to 30% too narrow, by our tests."], "caution": "Some of these results are doubtful; see the notes after them.", "values": {"filled_shells": {"Cs 5p": {"electrons_per_atom": 5.9, "centre_eV": -7.46, "lower_mark_eV": -7.6, "upper_mark_eV": -7.2}, "K 3p": {"electrons_per_atom": 6.0, "centre_eV": -11.75, "lower_mark_eV": -11.9, "upper_mark_eV": -11.6}, "Hf 5d": {"electrons_per_atom": 1.9, "centre_eV": -2.11, "lower_mark_eV": -3.3, "upper_mark_eV": -1.1}, "O 2p": {"electrons_per_atom": 5.1, "centre_eV": -1.28, "lower_mark_eV": -2.7, "upper_mark_eV": -0.3}}, "shares_within_0.3_eV_of_the_valence_band_top_percent": {"O 2p": 96, "the rest": 4}, "shares_within_0.3_eV_of_the_conduction_band_bottom_percent": {"O 2p": 2, "Hf 5d": 1, "the rest": 97}, "shares_of_the_highest_filled_state_percent": {"O 2p": 95, "the rest": 5}, "shares_of_the_lowest_empty_state_percent": {"Hf 5d": 1, "the rest": 99}}, "structure": {"cell": {"a": 6.488, "b": 12.452, "c": 5.928}, "sites": [["Cs", "4c", 0, 0.2387, 0.25], ["K", "4c", 0, 0.9172, 0.25], ["Hf", "4c", 0, 0.5498, 0.25], ["O", "4c", 0, 0.7033, 0.25], ["O", "8e", 0.2971, 0, 0]], "relaxed_in": "r²SCAN", "starting_structure": "a calculated one, made by putting other elements into a structure from the Materials Project or the Crystallography Open Database and relaxing it with the learned potential PET-OMat"}, "ground_state": {"method": "r²SCAN", "program": "our DFT code", "energy_above_hull_meV_per_atom": 0, "magnetic_order": "none"}, "notes_on_the_results": {"notes": ["The highest energy at which Cs 5p holds most of the states is −7.08 eV, and the next band begins 3.90 eV above that. The highest energy at which K 3p holds most of the states is −11.58 eV, and the next band begins 2.25 eV above that.", "The rest of the states lies in shells that aren't named, such as most elements' outer s, or in no orbital, as between the atoms. At the conduction-band bottom it is so large that the named shells are a poor description. Most metals' empty p shells aren't projected on, so their neighbours' counts and shares take in part of that weight."]}, "run_times": {"this_property": ["Our DFT code, r²SCAN single point with density of states (12 atoms, 5×5×5 k-mesh, 10×10×10 k-mesh for the density of states): 16 s on 16 vCPUs (AMD EPYC)."]}}